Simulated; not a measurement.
{"formula": "Fe3GaAs", "space_group": "P-6m2", "property": "optical response and colour of a metal", "method": {"name": "r²SCAN", "program": "dft", "known_error": "In our tests on 21 metals, its reflectance near 633 nm missed the measured one by 4 percentage points in the median, but by 19 to 28 in copper, TiN and AuAl₂, and in an earlier test by 38 in VN."}, "notes": ["The spectrum is that of independent particles, without local fields or spin–orbit coupling. The free electrons' damping isn't calculated, but taken as 0.1 eV. The transitions between bands are smeared by 0.1 eV, and their lifetimes, which would smooth peaks and dips, are left out.", "A reflectance is a flat surface's at normal incidence, and the colour is that of its mirror reflection in daylight. They and ε are means over polarisations. The film is free-standing and has that mean ε, and the sunlight is AM1.5G. The sphere is far smaller than the wavelength, and a value for a range is a mean over photon energy.", "These are the figures of the magnetic order that is given, and can change much with that order. The plasma energy and colour can be far off if the moments are false.", "The lowest plasmon is taken as the first energy at which ε₁ rises through zero with an ε₂ under 2, or under 5 if that zero is sharp. The strongest peak of energy loss can lie far higher. Over 8 eV ε₁ often grazes zero, so the plasmon can be many eV wide, and another zero could have counted. Its energy hasn't been tested against measurement.", "The remaining notes are on the crystal's structure and ground state.", "r²SCAN puts the magnetic metals Cr, Fe and Co too low in energy beside many of their compounds, so one that has been made can seem unstable, most of all where that element is among its competing phases.", "r²SCAN can give a metal moments that are too large, or that the real one lacks, and can choose the wrong order."], "structure": {"cell": {"a": 4.057, "c": 4.902}, "sites": [["Fe", "1a", 0, 0, 0], ["Fe", "2h", "1/3", "2/3", 0.249], ["Ga", "1e", "2/3", "1/3", 0], ["As", "1b", 0, 0, 0.5]], "relaxed_in": "r²SCAN", "starting_structure": "a calculated one from the Alexandria database"}, "values": {"unscreened_plasma_energy_of_free_electrons_eV": 4.25, "least_unscreened_plasma_energy_over_polarisations_eV": 4.16, "polarisation_of_plasmon_and_onset": "none, as they are those of the mean ε", "lowest_plasmon_eV": 18.52, "interband_onset_eV": null, "reflectance_percent": {"450 nm": 50, "550 nm": 54, "633 nm": 55, "650 nm": 55}, "permittivity_at_633_nm": {"ε1": -0.1, "ε2": 21}, "interband_ε2": {"0.5 eV": 34, "0.75 eV": 21, "1 eV": 22, "1.25 eV": 25, "1.5 eV": 27, "2 eV": 20, "3 eV": 11, "5 eV": 8.7}, "plasmonic_quality_−ε1/ε2_at_633_nm": 0.0, "colour_CIELAB": {"L*": 78, "a*": -1, "b*": 4, "C*": 4}, "sunlight_absorbed_by_an_opaque_piece_percent": 45, "daylight_through_a_10_nm_film_percent": 24, "width_of_hyperbolic_range_eV": 0.0, "absorption_of_a_small_sphere_in_water_um2_per_um3": {"400 to 700 nm": 17, "700 to 1350 nm": 5.2}, "mean_interband_ε2_from_800_to_2500_nm": 25}, "ground_state": {"method": "r²SCAN", "program": "dft", "energy_above_hull_meV_per_atom": 119, "magnetic_order": "ferromagnetic"}, "notes_on_the_results": {"notes": ["The free electrons' plasma energy is 4.25 eV (4.2 across c and 4.4 along c). The mean ε₁ first rises through zero at 0.91 eV, but with an ε₂ of 23 that is too damped to count as a plasmon. The lowest zero that is sharp, or has little loss, is the plasmon at 18.52 eV.", "Up to 8 eV, the mean ε₂ of the transitions between bands has local peaks of 27 at 1.5 eV and 12 at 6.2 eV. It is already over 1 at 0.3 eV, the lowest energy that is looked at, so no onset is given. A clear window, in which it stays under 1 just above the plasmon, is looked for only where the plasmon lies under 5 eV.", "At 633 nm, by axis, ε is −0.65 + 20i across c and 1.0 + 23i along c.", "The absorption of a small sphere of it in water has no strong, clear peak between 0.5 and 5 eV, but rises to 46 μm² per μm³ by 5 eV. The sphere's plasmon needs ε₁ near −3.5 and a small ε₂.", "From 3.09 eV to 3.41 eV, ε₁ is negative for one polarisation and positive for another, and that is the widest of several such stretches. But to count as hyperbolic it has to be larger in size than ε₂ in both, and no such range is 0.05 eV wide. Within that stretch it comes nearest at 3.28 eV, where ε is 1.2 + 10i across c and −2.1 + 7.1i along c."]}, "run_times": {"this_property": ["r²SCAN single point with independent-particle optics (5 atoms, 1,440 k-points, 81 bands, k·p interpolation between the k-points, spin-polarised): 2.3 min on 4 vCPUs (Intel Xeon)."]}}